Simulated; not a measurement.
{"material": "amorphous SiO₂/largely crystalline HfO₂ with an oxide layer of 75% Th and 25% Al", "family": "dipole layers between amorphous silica and largely crystalline hafnia", "design": {"dopant": "Th", "codopant": "Al", "share": 25}, "added_cations_1e14_per_cm2": {"Al": 1.81, "Th": 5.44}, "method": "Learned potentials made this structure. NEP89 quenched the two films, and PET-MAD relaxed them, and then, with every mass set to 25 u, melted the middle of the stack at 5000 K, held it at 3200 K for 4.5 ps, cooled it to 1400 K in 9 ps and then to 100 K, and relaxed it. r²SCAN at 500 eV (PAW, Γ point, dipole correction) then relaxed it for up to 12 steps, towards 0.12 eV/Å. Atoms tagged 0 stayed where the potentials put them, and those tagged 2 moved as one body. The undoped stacks' and crystalline oxides' values were calculated beforehand in the DFT code, with the same PAW files. A threshold shift is the vacuum step of a blank, which is the same stack with a layer of HfO₂, less this stack's.", "check_against_measurements": "This method missed its check: for six elements, differences between mean shifts were 0.32 V off, where 0.25 was allowed and predicting no change gives 0.44. That supports a large change's direction, and not its size. The other quantities are unchecked. Measured with Al alone, in other stacks: +40 mV for each 10¹⁴/cm² (Suarez-Segovia et al., IEEE Electron Device Letters), and +0.12 V for 0.56 nm of its oxide (Zheng et al., IEEE Transactions on Electron Devices, 2022). No measured shift was compared for Th.", "limits": "There is no silicon channel, gate metal or fixed charge, and the layer was put at the interface by hand. The potentials have no explicit long-range electrostatics. PET-MAD's energies favour large dipoles more than r²SCAN's do, so it probably exaggerates differences between layers. The slab's free faces can set its gap. The melt's height is fixed by an assumed volume for each oxide, which the added thickness mostly repeats.", "note": "This is one small glass. Its step scatters from glass to glass by 0.6 to 1.2 V, depending on the layer, so only the mean of many is a prediction. A state's shares are as the DFT code divides it among the atoms, and another division would give other shares.", "zero_of_the_shifts": "The blank only adds HfO₂ to HfO₂, which should shift nothing, yet its vacuum step lies 0.26 ± 0.05 V from that of the stack with no layer, for an unknown cause. So the zero of these shifts is unsure by about that much, and those from the blank were mostly more negative than the measured ones. This layer's mean shift is negative from the blank and positive from the stack with no layer, so the calculation doesn't show which way it moves a threshold.", "threshold_shift_of_all_cells_V": {"mean": -0.252, "standard_error": 0.064, "cells": 127, "mean_from_the_stack_with_no_layer": 0.019}, "r2SCAN": {"vacuum_step_hafnia_less_silica_eV": -0.407, "slab_gap_eV": 4.241, "highest_filled_state_shares": {"Si": 0.0, "O": 0.94, "Hf": 0.03, "Th": 0.03, "Al": 0.0}, "lowest_empty_state_shares": {"Si": 0.0, "O": 0.39, "Hf": 0.59, "Th": 0.01, "Al": 0.0}, "threshold_shift_V": -1.011, "largest_force_left_eV_per_angstrom": 0.093, "dopants": {"Al": {"effective_coordination_number": 3.92, "oxygen_bond_angstrom": 1.753, "share_of_its_oxygens_on_Si": 0.29, "share_of_its_oxygens_on_Hf": 0.57}, "Th": {"effective_coordination_number": 4.69, "oxygen_bond_angstrom": 2.296, "share_of_its_oxygens_on_Si": 0.38, "share_of_its_oxygens_on_Hf": 0.65}}, "Si_O_Si_bridges": 41, "oxygens_on_one_Si": 14, "O_O_bonds": 0}, "structure_from_the_learned_potentials": {"cell_angstrom": [10.5, 10.5, 30.0], "elements": "Si O O Si Si Si Si O O Si Si O Si O O O O O O Si O O Si O O O O Si O Si O Si O O O O O O Si O O O Si O Si O Si Si O Si O Si Si O O Si O O O O O O O Si O Si O O O O O O O O O Hf Hf Hf O O O Hf O Hf O Hf O Hf Hf Hf O O O Hf O O Hf Hf O O Hf Hf O O O Hf O O Hf O O Hf O O O O O Hf Hf O O Hf O O Hf O O Hf Hf O O O O O O O O O O O Hf O O O O Th O O Al O O O O O Al Th O O O O Th Th O Th Th O O", "tags": "00011000001101010111011001100101111101110100111110001101111001001010101012121222221222212211211211212121112211121121212211221222211121121121112211111111111111111111111", "positions_angstrom": [[0.76, 0.581, 6.168], [4.452, 4.374, 8.334], [8.65, 3.185, 7.057], [3.9, 3.521, 12.419], [9.039, 3.946, 10.732], [4.683, 7.5, 6.868], [5.706, 1.906, 6.261], [0.191, 9.733, 6.875], [2.17, 0.05, 5.516], [8.631, 1.666, 6.468], [6.591, 7.545, 10.88], [4.991, 7.744, 10.593], [9.533, 9.768, 8.018], [7.617, 1.877, 20.591], [4.379, 6.017, 6.255], [0.915, 6.33, 12.792], [1.183, 1.844, 7.094], [1.29, 0.66, 11.119], [9.425, 5.188, 11.659], [6.881, 2.594, 12.067], [5.341, 3.475, 5.996], [5.477, 10.165, 9.746], [7.303, 6.767, 13.872], [3.704, 10.429, 7.771], [3.813, 7.754, 8.224], [5.399, 10.111, 12.512], [2.511, 6.867, 10.554], [9.352, 4.511, 7.661], [2.787, 3.875, 6.357], [6.215, 1.682, 19.815], [4.206, 8.718, 5.877], [10.018, 5.567, 13.112], [10.398, 9.848, 9.463], [7.776, 5.636, 19.819], [9.687, 2.522, 11.104], [7.815, 2.271, 13.359], [7.197, 1.58, 5.718], [7.317, 9.049, 11.018], [3.582, 3.445, 9.436], [6.79, 6.824, 12.286], [8.646, 0.603, 7.711], [2.626, 2.521, 12.644], [1.56, 3.396, 7.305], [2.054, 3.38, 8.85], [3.568, 7.864, 9.815], [10.397, 4.261, 13.957], [1.872, 7.342, 12.021], [1.901, 1.091, 12.628], [2.745, 9.309, 9.893], [7.62, 7.162, 8.016], [9.89, 1.242, 5.475], [4.726, 0.668, 8.801], [6.208, 10.248, 11.187], [0.513, 1.197, 13.489], [8.622, 8.436, 8.013], [1.272, 9.683, 10.408], [7.226, 6.837, 9.565], [3.995, 1.862, 9.68], [5.334, 2.756, 12.417], [9.582, 4.357, 9.257], [0.354, 4.46, 7.026], [0.871, 8.614, 11.564], [4.675, 0.869, 5.541], [4.265, 4.461, 6.71], [7.064, 1.152, 11.192], [3.661, 10.243, 6.146], [3.71, 4.13, 10.907], [8.454, 5.859, 7.432], [3.11, 7.694, 12.957], [5.608, 1.663, 7.878], [7.416, 3.714, 11.016], [6.298, 7.531, 7.129], [7.762, 8.255, 20.468], [6.57, 1.55, 24.523], [8.933, 6.548, 13.843], [5.131, 1.549, 22.997], [4.16, 10.206, 20.296], [10.387, 5.044, 22.993], [6.244, 10.298, 22.71], [9.014, 5.043, 24.461], [3.718, 6.804, 22.518], [10.382, 1.548, 22.994], [10.08, 3.073, 16.327], [5.129, 8.55, 23.003], [3.716, 10.302, 22.514], [7.717, 10.297, 24.095], [8.976, 3.289, 22.51], [2.632, 10.04, 16.972], [7.72, 6.796, 24.095], [7.72, 3.294, 24.093], [9.212, 9.79, 13.554], [9.058, 0.721, 16.038], [3.758, 8.554, 24.475], [9.34, 3.143, 20.157], [3.76, 0.672, 15.659], [8.97, 6.799, 22.51], [1.045, 10.18, 20.318], [8.263, 10.209, 20.451], [1.318, 8.549, 24.522], [4.998, 5.53, 20.826], [2.467, 6.799, 24.099], [10.238, 1.428, 17.727], [6.253, 3.297, 22.702], [0.634, 2.787, 19.093], [10.126, 4.94, 20.852], [6.304, 6.951, 19.778], [1.003, 3.296, 22.702], [6.575, 5.045, 24.523], [0.616, 7.42, 16.877], [4.433, 8.824, 16.431], [2.761, 10.4, 13.146], [2.469, 3.296, 24.096], [5.588, 3.389, 15.789], [10.224, 8.724, 20.891], [0.996, 6.798, 22.709], [4.955, 1.608, 20.881], [0.994, 10.3, 22.708], [3.365, 6.769, 20.446], [2.465, 10.3, 24.099], [9.01, 8.548, 24.465], [5.613, 2.631, 18.679], [9.342, 6.757, 20.28], [3.76, 1.549, 24.471], [3.725, 3.295, 22.514], [4.714, 1.924, 16.912], [6.245, 6.799, 22.711], [1.323, 5.046, 24.522], [10.381, 8.549, 22.995], [5.136, 5.046, 22.998], [2.567, 8.826, 20.365], [6.788, 8.096, 14.672], [6.317, 0.036, 19.56], [8.966, 10.299, 22.508], [4.159, 6.029, 15.963], [3.913, 0.381, 18.375], [6.57, 8.548, 24.525], [5.046, 8.42, 20.867], [2.291, 5.192, 20.08], [1.317, 1.552, 24.524], [10.094, 1.235, 20.828], [0.029, 10.174, 15.022], [1.055, 5.679, 16.131], [3.763, 5.047, 24.467], [9.01, 1.543, 24.468], [2.378, 7.952, 17.652], [9.337, 0.561, 11.929], [4.47, 6.853, 18.759], [2.473, 1.05, 20.557], [5.045, 4.917, 15.009], [9.626, 8.638, 16.147], [3.859, 4.458, 13.721], [3.048, 3.078, 17.402], [8.637, 2.698, 18.319], [1.62, 8.979, 15.442], [3.98, 7.26, 17.134], [7.865, 2.708, 15.75], [8.956, 10.404, 18.63], [10.185, 7.037, 18.541], [6.537, 0.997, 16.451], [1.171, 1.017, 16.213], [1.454, 3.703, 15.465], [4.252, 9.137, 14.157], [6.821, 7.763, 17.982], [7.476, 9.305, 16.73], [2.88, 3.16, 19.723], [6.656, 5.406, 14.478], [1.07, 10.354, 18.371]]}, "structure_after_r2SCAN": {"cell_angstrom": [10.5, 10.5, 30.0], "elements": "Si O O Si Si Si Si O O Si Si O Si O O O O O O Si O O Si O O O O Si O Si O Si O O O O O O Si O O O Si O Si O Si Si O Si O Si Si O O Si O O O O O O O Si O Si O O O O O O O O O Hf Hf Hf O O O Hf O Hf O Hf O Hf Hf Hf O O O Hf O O Hf Hf O O Hf Hf O O O Hf O O Hf O O Hf O O O O O Hf Hf O O Hf O O Hf O O Hf Hf O O O O O O O O O O O Hf O O O O Th O O Al O O O O O Al Th O O O O Th Th O Th Th O O", "tags": "00011000001101010111011001100101111101110100111110001101111001001010101012121222221222212211211211212121112211121121212211221222211121121121112211111111111111111111111", "positions_angstrom": [[0.76, 0.581, 6.168], [4.452, 4.374, 8.334], [8.65, 3.185, 7.057], [3.899, 3.461, 12.371], [9.041, 3.954, 10.728], [4.683, 7.5, 6.868], [5.706, 1.906, 6.261], [0.191, 9.733, 6.875], [2.17, 0.05, 5.516], [8.631, 1.666, 6.468], [6.602, 7.524, 10.844], [4.997, 7.716, 10.588], [9.533, 9.768, 8.018], [7.563, 1.659, 20.437], [4.379, 6.017, 6.255], [0.927, 6.254, 12.758], [1.183, 1.844, 7.094], [1.295, 0.624, 11.059], [9.375, 5.23, 11.627], [6.874, 2.55, 11.987], [5.341, 3.475, 5.996], [5.43, 10.15, 9.76], [7.327, 6.705, 13.819], [3.704, 10.429, 7.771], [3.813, 7.754, 8.224], [5.576, 10.089, 12.555], [2.504, 6.804, 10.495], [9.352, 4.511, 7.661], [2.787, 3.875, 6.357], [6.17, 1.471, 19.647], [4.206, 8.718, 5.877], [10.014, 5.517, 13.083], [10.397, 9.822, 9.448], [7.75, 5.428, 19.605], [9.743, 2.564, 11.112], [7.804, 2.21, 13.273], [7.197, 1.58, 5.718], [7.334, 9.02, 10.915], [3.58, 3.444, 9.427], [6.834, 6.798, 12.236], [8.646, 0.603, 7.711], [2.616, 2.475, 12.61], [1.56, 3.396, 7.305], [2.054, 3.38, 8.85], [3.571, 7.828, 9.813], [10.338, 4.166, 13.871], [1.878, 7.263, 11.974], [1.953, 1.007, 12.558], [2.751, 9.269, 9.885], [7.62, 7.162, 8.016], [9.89, 1.242, 5.475], [4.726, 0.668, 8.801], [6.248, 10.224, 11.156], [0.587, 1.072, 13.45], [8.622, 8.436, 8.013], [1.276, 9.631, 10.39], [7.218, 6.79, 9.54], [3.99, 1.864, 9.666], [5.322, 2.678, 12.329], [9.582, 4.357, 9.257], [0.354, 4.46, 7.026], [0.884, 8.545, 11.527], [4.675, 0.869, 5.541], [4.265, 4.461, 6.71], [7.085, 1.139, 11.074], [3.661, 10.243, 6.146], [3.697, 4.125, 10.894], [8.454, 5.859, 7.432], [3.136, 7.607, 12.879], [5.608, 1.663, 7.878], [7.418, 3.692, 10.968], [6.298, 7.531, 7.129], [7.721, 8.041, 20.288], [6.515, 1.329, 24.355], [8.96, 6.513, 13.843], [5.077, 1.328, 22.829], [4.101, 10.0, 20.138], [10.333, 4.823, 22.825], [6.189, 10.077, 22.542], [8.96, 4.822, 24.293], [3.664, 6.583, 22.35], [10.327, 1.328, 22.826], [10.088, 2.933, 16.242], [5.075, 8.329, 22.835], [3.662, 10.081, 22.347], [7.662, 10.076, 23.927], [8.922, 3.068, 22.342], [2.593, 9.93, 16.838], [7.665, 6.576, 23.927], [7.666, 3.073, 23.925], [9.198, 9.724, 13.425], [9.022, 0.607, 15.922], [3.704, 8.333, 24.307], [9.282, 2.961, 20.018], [3.724, 0.576, 15.506], [8.915, 6.578, 22.343], [1.0, 9.969, 20.174], [8.22, 10.003, 20.302], [1.263, 8.328, 24.354], [4.946, 5.303, 20.658], [2.412, 6.578, 23.932], [10.214, 1.263, 17.613], [6.198, 3.076, 22.534], [0.587, 2.592, 18.992], [10.065, 4.742, 20.7], [6.266, 6.74, 19.6], [0.949, 3.076, 22.534], [6.521, 4.824, 24.355], [0.619, 7.28, 16.736], [4.466, 8.779, 16.365], [2.896, 10.331, 12.936], [2.414, 3.076, 23.928], [5.578, 3.326, 15.709], [10.168, 8.514, 20.727], [0.942, 6.578, 22.541], [4.918, 1.383, 20.721], [0.94, 10.079, 22.541], [3.318, 6.56, 20.289], [2.41, 10.079, 23.931], [8.956, 8.328, 24.298], [5.552, 2.456, 18.55], [9.301, 6.554, 20.105], [3.705, 1.328, 24.303], [3.671, 3.074, 22.346], [4.69, 1.816, 16.75], [6.19, 6.579, 22.544], [1.269, 4.825, 24.354], [10.326, 8.328, 22.827], [5.082, 4.825, 22.83], [2.52, 8.617, 20.2], [6.776, 8.012, 14.618], [6.269, -0.169, 19.352], [8.912, 10.078, 22.34], [4.229, 6.042, 15.784], [3.831, 0.293, 18.246], [6.516, 8.327, 24.357], [5.004, 8.214, 20.702], [2.231, 4.998, 19.95], [1.263, 1.331, 24.356], [10.029, 1.005, 20.661], [-0.019, 10.019, 14.927], [1.073, 5.555, 15.994], [3.709, 4.827, 24.299], [8.956, 1.323, 24.3], [2.381, 7.844, 17.486], [9.357, 0.587, 11.882], [4.416, 6.651, 18.611], [2.424, 0.839, 20.425], [5.081, 4.855, 14.919], [9.606, 8.519, 16.06], [3.879, 4.387, 13.67], [3.007, 2.962, 17.246], [8.577, 2.509, 18.177], [1.621, 8.869, 15.273], [4.011, 7.193, 17.012], [7.884, 2.622, 15.696], [8.902, 10.204, 18.48], [10.208, 6.841, 18.398], [6.504, 0.901, 16.319], [1.144, 0.866, 16.115], [1.447, 3.548, 15.354], [4.291, 9.038, 14.082], [6.752, 7.55, 17.806], [7.43, 9.207, 16.684], [2.857, 2.962, 19.596], [6.693, 5.313, 14.37], [1.012, 10.158, 18.231]]}, "run_times": ["melt and quench of 2 cells with the learned potential PET-MAD, 64 runs (167 atoms): 3,600 to 5,682 s each on 4 vCPUs (AMD EPYC).", "r²SCAN relaxation, 127 runs (167 atoms): 162 to 1,112 s each on 16 vCPUs (AMD EPYC, Intel Xeon).", "HSE06 single point, 4 runs (167 atoms): 688 to 862 s each on 16 vCPUs (AMD EPYC, Intel Xeon)."]}